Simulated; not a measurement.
{"material": "amorphous MgAl₂O₄", "defect": "H in place of O", "method": "These results are calculated by density functional theory, in the hybrid HSE06 unless a key names another functional. The film is modelled by 6 periodic cells, with no surface, which were chosen from 8 for a low energy and a wide gap. First the learned potential PET-MAD-S 1.6 quenched them from the melt at about 60 K/ps, with springs to keep hot anions from pairing. r²SCAN then aged each by keeping whichever of over 100 local disturbances lowered it, and r²SCAN+rVV10 relaxed it to zero stress. Plain r²SCAN then relaxed its atoms once more. Each site is a random O atom of a cell. The film only relaxes about the defect, and isn't melted or annealed with it, so an impurity that was there during growth may be bonded otherwise. Our plane-wave PAW DFT code relaxed each charge at fixed volume and spin, first in r²SCAN (500 eV) from distorted starts and from the neighbouring charges' structures, and then in HSE06 (450 eV) from the best of those, at the k-point (¼, ¼, ¼), with Γ too for the band edges. Spin–orbit coupling and zero-point motion are left out. Charged cells have Kumagai and Oba's correction, and vertical levels that of Gake et al., both in our own code, with the film's dielectric constants from perturbation theory in r²SCAN, at Γ in one to three of its cells.", "known_error": "In our tests, mostly on vacancies, H and main-group guests in oxides and nitrides, a site's thermodynamic level in HSE06 moved by 0.05 eV in VASP at the same structures (root mean square), by 0.2 in a cell four times as large, and by 0.2 with 60% more starts, which moved a mean of six sites by 0.1. Most hardly moved, and a few by 1 eV or more. Those starts moved HSE06's vertical levels by 0.4 eV, and formation energies in both HSE06 and r²SCAN by 0.2, apart from two sites in Si₃N₄. Where we compared them, HSE06's gaps of such cells lay from about 1.5 eV under measured ones (SiO₂ and AlN) to about 1 over (Nb₂O₅), so whether a level near an edge is in a real film's gap isn't settled.", "check_against_measurements": "In HSE06, eleven vertical levels in amorphous oxides were 0.9 eV from measured absorption, photoemission and detrapping energies (root mean square), which misses our bar of 0.6, though an absorption also has the attraction that these leave out. The error in a change was 1.2 eV, against 2.1 for predicting none. HSE06's thermodynamic levels in two silicate glasses failed against redox potentials in melts: under 80% of pairs were in order, and changes were worse than predicting none. A melt compensates each charge and these cells don't, and the errors follow the defect's charge, by about 1 eV for each unit.", "definitions": "A level is the Fermi level at which two relaxed charges are equal in energy, whatever barrier lies between them. A vertical level keeps the atoms of its first charge, and has no attraction between electron and hole. Each method's edges are its own highest filled and lowest empty levels of the same cell with nothing added. They can be tail states, and they and the film's own traps can lie on the miscoordinated atoms that a fast quench leaves. U is the level at which a charge gains an electron less that at which it loses one. It is given only at sites where every carrier is on or beside the defect, so its mean needn't be the difference of the mean levels. A carrier counts as spread if under about half of it lies in a sphere of 15 atoms' volume. So small a cell can't hold a shallow, hydrogen-like state. A state with no unpaired electron is spin-restricted. Each method has its own state of each charge, which is the lowest that it found, except that one with a spread carrier has to be 0.7 eV lower to count, and one with a carrier trapped elsewhere 0.5 eV. Charges that weren't tried can be lower, as the film itself can trap further carriers. A bond is any contact within 0.45 Å of the covalent radii's sum that no third atom bridges at over 80°. Formation energies have the Fermi level at the method's own valence edge, and exchange atoms with H₂ molecules and O₂ molecules. They leave out what the glass itself gained, where undoing the defect shows a gain. An atom's spin or share is that in its Voronoi cell.", "charges_tried": ["+1", "0", "−1"], "site": "2 of 6", "place_angstrom": [3.5, 10.23, 2.47], "bonds_of_the_O_that_was_there_in_r2scan": "Al at 1.78, Al at 1.83, Mg at 2.02, Mg at 2.31 Å", "the_host_cells_atoms_by_number_of_bonds_in_r2scan": {"Al": {"4": 19, "5": 10, "6": 1}, "Mg": {"4": 4, "5": 9, "6": 2}, "O": {"3": 37, "4": 21, "5": 2}}, "structure_before_relaxing_made_from_the_r2scan_host": {"lattice_angstrom": [[10.56, -0.087, -0.079], [-0.087, 10.398, -0.064], [-0.079, -0.064, 10.537]], "positions_angstrom": {"Al1": [5.94, 4.64, 3.95], "Al2": [5.95, 8.76, 10.22], "Al3": [5.32, 10.09, 2.38], "Al4": [1.57, 4.06, 5.1], "Al5": [8.89, 0.0, 6.68], "Al6": [9.71, 3.0, 6.85], "Al7": [7.87, 10.24, 4.1], "Al8": [3.29, 1.62, 6.0], "Al9": [7.21, 6.09, 9.44], "Al10": [3.18, 3.06, 10.16], "Al11": [3.85, 9.22, 8.39], "Al12": [7.29, 5.31, 6.71], "Al13": [7.19, 7.39, 4.43], "Al14": [5.62, 9.8, 5.71], "Al15": [7.66, 0.69, 9.35], "Al16": [1.58, 4.3, 8.34], "Al17": [3.23, 5.03, 2.87], "Al18": [1.91, 7.24, 1.39], "Al19": [8.94, 4.17, 0.92], "Al20": [9.5, 0.74, 1.58], "Al21": [7.02, 2.3, 2.41], "Al22": [2.99, 9.63, 4.07], "Al23": [2.11, 7.1, 7.51], "Al24": [0.29, 9.25, 0.01], "Al25": [0.28, 5.65, 2.69], "Al26": [8.62, 8.23, 8.34], "Al27": [1.85, 6.88, 4.58], "Al28": [1.07, 2.92, 1.7], "Al29": [1.96, 0.83, 8.61], "Al30": [5.17, 1.2, 8.77], "Mg31": [10.23, 6.02, 9.62], "Mg32": [6.69, 2.31, 6.57], "Mg33": [3.83, 2.1, 2.9], "Mg34": [4.25, 4.38, 7.03], "Mg35": [10.3, 2.08, 9.4], "Mg36": [4.41, 6.1, 9.24], "Mg37": [8.94, 4.28, 4.41], "Mg38": [4.57, 6.79, 5.51], "Mg39": [6.35, 3.65, 9.91], "Mg40": [0.56, 1.37, 4.51], "Mg41": [9.75, 6.82, 6.17], "Mg42": [5.39, 6.77, 1.65], "Mg43": [0.98, 9.42, 6.35], "Mg44": [2.75, 0.15, 0.73], "Mg45": [10.33, 8.89, 3.32], "O46": [0.87, 0.31, 9.89], "O47": [1.13, 6.06, 8.43], "O48": [6.85, 2.01, 8.51], "O49": [5.71, 8.7, 1.39], "O50": [0.41, 5.51, 4.59], "O51": [5.92, 5.77, 0.06], "O52": [4.77, 2.57, 9.85], "O53": [8.52, 5.19, 10.15], "O54": [1.61, 4.31, 2.65], "O55": [6.11, 6.34, 3.42], "O56": [0.61, 6.15, 0.96], "O57": [1.29, 9.89, 4.38], "O58": [5.68, 4.97, 5.69], "O59": [5.03, 10.1, 7.43], "O60": [9.62, 1.39, 7.53], "O61": [6.12, 9.73, 3.87], "O62": [10.45, 3.32, 0.46], "O63": [2.68, 2.33, 1.16], "O64": [8.12, 0.9, 2.69], "O65": [4.63, 2.36, 6.94], "O66": [4.52, 8.06, 9.48], "O67": [2.53, 2.45, 4.56], "O68": [10.39, 3.8, 8.21], "O69": [9.96, 8.0, 9.45], "O70": [9.0, 1.08, -0.07], "O71": [9.61, 8.75, 6.77], "O72": [0.25, 1.66, 2.55], "O73": [1.13, 7.42, 6.07], "O74": [-0.03, 3.13, 5.34], "O75": [9.53, 0.26, 4.97], "O76": [7.96, 9.85, 8.13], "O77": [8.36, 6.48, 7.75], "O78": [3.07, 4.66, 9.46], "O79": [8.13, 3.71, 6.42], "O80": [8.14, 6.05, 5.21], "O81": [3.52, 0.34, 9.36], "O82": [7.22, 0.48, 5.85], "O83": [3.3, 7.98, 4.54], "O84": [6.11, 8.03, 5.73], "O85": [5.53, 1.43, 2.25], "O86": [2.94, 5.44, 4.57], "O87": [2.28, 4.03, 6.73], "O88": [1.94, 0.85, 6.87], "O89": [2.26, 8.82, 7.86], "O90": [4.11, 0.25, 5.17], "O91": [1.86, 2.53, 9.07], "O92": [10.05, 9.51, 1.48], "O93": [7.49, 3.19, 0.99], "O94": [1.05, 7.36, 3.04], "O95": [9.29, 4.79, 2.52], "O96": [6.24, 5.06, 8.22], "O97": [1.91, 8.72, 0.55], "O98": [3.41, 6.4, 1.8], "O99": [7.15, 3.38, 3.81], "O100": [6.13, 0.09, 10.0], "O101": [7.28, 7.84, 9.6], "O102": [3.73, 6.42, 7.29], "O103": [4.6, 3.99, 2.98], "O104": [8.44, 8.5, 3.86], "H105": [3.5, 10.23, 2.47]}}, "gap_in_hse06_ev": 5.35, "gap_in_r2scan_ev": 4.29, "levels": [{"charges": "+1/0", "above_valence_edge_in_hse06_ev": 4.68, "below_conduction_edge_in_hse06_ev": 0.67, "above_valence_edge_in_r2scan_ev": 3.77}, {"charges": "0/−1", "above_valence_edge_in_hse06_ev": 3.82, "below_conduction_edge_in_hse06_ev": 1.53, "above_valence_edge_in_r2scan_ev": 3.11, "notes_on_hse06": ["Here a carrier lies mainly on the film's atoms beyond the defect's first neighbours at charge −1, in a trap that the film has anyway or that the defect made."]}, {"charges": "+1/−1", "above_valence_edge_in_hse06_ev": 4.25, "below_conduction_edge_in_hse06_ev": 1.1, "above_valence_edge_in_r2scan_ev": 3.44, "notes_on_hse06": ["Here a carrier lies mainly on the film's atoms beyond the defect's first neighbours at charge −1, in a trap that the film has anyway or that the defect made."]}], "vertical_levels": [{"from_charge": "0", "to_charge": "+1", "above_valence_edge_in_hse06_ev": 1.94, "below_conduction_edge_in_hse06_ev": 3.41}, {"from_charge": "0", "to_charge": "−1", "above_valence_edge_in_hse06_ev": 5.9, "below_conduction_edge_in_hse06_ev": -0.55, "notes_on_hse06": ["Here it lies within the conduction band."]}], "states_in_hse06": [{"charge": "+1", "unpaired_electrons": 0, "lowest_of_the_charges_tried_at_fermi_levels": "below 4.25 eV", "formation_energy_in_hse06_ev": 2.44, "formation_energy_in_r2scan_ev": 3.47, "correction_included_in_hse06_ev": 0.18, "bonds_of_the_added_H": "Al at 1.70, Mg at 2.10 Å", "unpaired_electrons_tried_in_either_method": [0], "starts": {"HSE06": 2, "r²SCAN": 10}, "largest_force_ev_per_angstrom": 0.013, "relaxed_positions_of_atoms_that_moved_over_0.15_angstrom": {"Al3": [6.02, 10.18, 2.26], "O64": [7.87, 0.72, 2.56], "O72": [0.09, 1.71, 2.57], "H105": [3.27, 10.22, 2.53]}}, {"charge": "0", "unpaired_electrons": 1, "carriers": "on or beside the defect", "formation_energy_in_hse06_ev": 7.12, "formation_energy_in_r2scan_ev": 7.24, "bonds_of_the_added_H": "Al at 1.89, Mg at 1.94, Mg at 2.01 Å", "shortest_new_or_shortened_unbridged_contacts_between_the_films_cations": ["Al3–Al22 at 2.76 Å"], "atoms_with_most_spin": [{"atom": "Al3", "spin": 0.33, "from_the_added_atom_angstrom": 2.6, "bonds": "O at 1.73, O at 1.74, O at 1.77, Al at 2.76 Å"}, {"atom": "Al22", "spin": 0.23, "from_the_added_atom_angstrom": 1.9, "bonds": "O at 1.75, O at 1.77, O at 1.81, H at 1.89, Al at 2.76 Å"}, {"atom": "H105", "spin": 0.16}], "unpaired_electrons_tried_in_either_method": [1], "starts": {"HSE06": 2, "r²SCAN": 11}, "largest_force_ev_per_angstrom": 0.034, "relaxed_positions_of_atoms_that_moved_over_0.15_angstrom": {"Al3": [5.39, 9.88, 2.54], "Mg41": [9.65, 6.95, 6.06], "Mg44": [2.65, 0.27, 0.67], "O61": [6.33, 9.47, 3.94], "O78": [3.17, 4.6, 9.33], "O85": [5.46, 1.24, 2.41], "O104": [8.61, 8.44, 3.99], "H105": [2.9, 10.73, 2.52]}}, {"charge": "−1", "unpaired_electrons": 0, "carriers": "some trapped elsewhere in the film", "lowest_of_the_charges_tried_at_fermi_levels": "above 4.25 eV", "formation_energy_in_hse06_ev": 10.94, "formation_energy_in_r2scan_ev": 10.35, "correction_included_in_hse06_ev": 0.41, "bonds_of_the_added_H": "Mg at 1.85, Al at 1.94, Mg at 2.00 Å", "shortest_new_or_shortened_unbridged_contacts_between_the_films_cations": ["Al22–Al27 at 2.73 Å"], "trapped_pairs": [{"what": "a pair of electrons", "mainly_on": [{"atom": "Al22", "share": 0.32, "from_the_added_atom_angstrom": 3.7, "bonds": "O at 1.79, O at 1.79, O at 1.82, Al at 2.73 Å"}, {"atom": "Al27", "share": 0.17, "from_the_added_atom_angstrom": 5.9, "bonds": "O at 1.75, O at 1.77, O at 1.81, O at 2.05, Al at 2.73 Å"}, {"atom": "Mg38", "share": 0.12, "from_the_added_atom_angstrom": 6.8, "bonds": "O at 1.97, O at 2.00, O at 2.13, O at 2.29, O at 2.49 Å"}]}], "other_minima": [{"uncorrected_energy_over_this_in_hse06_ev": 0.05, "unpaired_electrons": 0}], "unpaired_electrons_tried_in_either_method": [0, 2], "starts": {"HSE06": 4, "r²SCAN": 25}, "largest_force_ev_per_angstrom": 0.042, "relaxed_positions_of_atoms_that_moved_over_0.15_angstrom": {"Al4": [1.47, 4.11, 4.93], "Al10": [3.29, 3.33, 10.11], "Al17": [3.1, 4.87, 2.63], "Al22": [3.01, 9.36, 4.15], "Al25": [0.16, 5.69, 2.79], "Al30": [5.2, 1.11, 8.97], "Mg34": [4.12, 4.38, 6.93], "Mg36": [4.6, 6.13, 9.02], "Mg41": [9.72, 6.85, 6.0], "Mg44": [2.88, -0.1, 0.83], "O47": [1.27, 6.02, 8.59], "O50": [0.23, 5.65, 4.67], "O52": [4.76, 2.49, 10.01], "O54": [1.35, 4.24, 3.0], "O63": [2.75, 3.74, 1.16], "O65": [4.61, 2.43, 6.74], "O78": [3.4, 4.59, 8.92], "O83": [3.58, 9.84, 2.52], "O86": [2.89, 5.52, 4.41], "O87": [2.17, 4.12, 6.57], "O91": [1.93, 2.6, 9.19], "O102": [3.75, 6.53, 7.18], "H105": [2.33, 11.92, 1.54]}}]}